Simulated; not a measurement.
{"formula": "Nb2WSe2S4", "space_group": "Cm", "property": "electric field gradients and quadrupole couplings", "method": {"name": "r²SCAN+rVV10", "program": "dft", "known_error": "In our tests on 74 crystals, none a known magnet or with a U, 83 quadrupole couplings lay typically 10% from the measured ones, but small ones can be far off, and in four salts with nearly degenerate d orbitals Fe's Mössbauer splittings were mostly 1.6 to 3 times too large."}, "notes": ["The gradients are for atoms at rest. Vzz is the tensor's principal value of largest size. A coupling is the size of eQVzz/h, for the isotope's tabulated quadrupole moment Q (Stone, IAEA, INDC(NDS)-0833, 2021). A site's number counts its element's sites in the structure's order.", "Spin–orbit coupling is left out, which can move the gradients at and beside W. In our tests it moved some heavy elements' by next to nothing, and Bi's in Bi₂Se₃ by over half.", "We haven't compared a gradient at W with measurement, so the known error doesn't cover it."], "caution": "Some of these results are doubtful; see the notes after them.", "structure": {"cell": {"a": 5.761, "b": 10, "c": 6.513, "beta": 107.13}, "sites": [["Nb", "4b", 0, 0.1652, 0], ["W", "2a", 0.4943, 0, 0.0021], ["Se", "4b", 0.2526, 0.3364, 0.2747], ["S", "2a", 0.0905, 0, 0.7521], ["S", "2a", 0.2534, 0, 0.2483], ["S", "4b", 0.08, 0.3379, 0.7594]], "relaxed_in": "r²SCAN+rVV10", "starting_structure": "a calculated one, made by putting other elements into a structure from the Materials Project or the Crystallography Open Database and relaxing it with the learned potential PET-OMat"}, "values": {"sites": {"Nb": {"Vzz_1e21_V_per_m2": -5.99, "asymmetry": 0.14, "Vzz_axis": "at 45° to its shortest bond (to S)", "isotope": "93Nb", "quadrupole_coupling_size_MHz": 46.3, "highest_NQR_line_MHz": 7.71}, "W": {"Vzz_1e21_V_per_m2": -18.2, "asymmetry": 0.08}, "Se": {"Vzz_1e21_V_per_m2": -9.28, "asymmetry": 0.68}, "S1": {"Vzz_1e21_V_per_m2": -3.48, "asymmetry": 0.84, "isotope": "33S", "quadrupole_coupling_size_MHz": 5.83, "highest_NQR_line_MHz": 3.24}, "S2": {"Vzz_1e21_V_per_m2": -4.94, "asymmetry": 0.55, "isotope": "33S", "quadrupole_coupling_size_MHz": 8.29, "highest_NQR_line_MHz": 4.35}, "S3": {"Vzz_1e21_V_per_m2": -3.49, "asymmetry": 0.88, "isotope": "33S", "quadrupole_coupling_size_MHz": 5.85, "highest_NQR_line_MHz": 3.29}}}, "ground_state": {"method": "r²SCAN+rVV10", "program": "dft", "energy_above_hull_meV_per_atom": 37, "magnetic_order": "ferromagnetic", "kind_of_order_is_decided_in_this_method": false}, "notes_on_the_results": {"notes": ["The run for the nuclei lost most of the crystal's weak moments, so its values aren't those of the magnetic state.", "Among the atoms of Nb, Vzz lies along 2 different directions.", "By Löwdin's projections, Nb's d orbitals hold 4.10 electrons, and dxy + dx²−y² − (dxz + dyz)/2 − dz² is +0.03, with z along the axis of Vzz. These counts move charge from anions to cations, so they compare only between sites with like neighbours, and to about 0.03 electron. A positive imbalance makes Vzz more positive, but uneven p orbitals, which aren't counted, often outweigh it.", "At W, Se, S1, S2 and S3, a coarser mesh of k-points may change the gradient by up to a quarter, or by 0.04 × 10²¹ V/m² where it is small.", "Where the asymmetry is near 1, Vzz's sign and axis say little.", "The remaining notes are on the crystal's structure and ground state.", "DFT often gives a metal weak moments that the real one lacks, so this one's may not be real."]}, "run_times": {"this_property": ["r²SCAN+rVV10 single point with electric field gradients, 2 runs (9 atoms, spin-polarised): 1.8 min (1,089 k-points) and 5.2 min (2,352 k-points) on 16 vCPUs (AMD EPYC).", "r²SCAN+rVV10 single point (9 atoms, 567 k-points, spin-polarised): 86 s on 16 vCPUs (AMD EPYC).", "Together these used 2.2 vCPU-hours."]}}